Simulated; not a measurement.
{"formula": "Ti2NbPd8", "space_group": "C2/m", "property": "Bader charges", "method": {"name": "r²SCAN, with Bader's analysis of the density", "program": "our DFT code", "known_error": "In our tests on over 100 crystals, our DFT code's and VASP's mean charges of an element differed by 0.01 e in the median, and by about 0.3 e at most, in perchlorates, where our DFT code's match a calculation with all the electrons."}, "notes": ["Sites are numbered by element in the order of the structure's list, and are given only where an element's atoms differ by 0.05 e or more.", "A Bader charge is not an oxidation state: in a salt it's usually smaller, and in an alloy it also counts how the atoms share the space.", "Our own script averages the atoms' charges, and gives any maximum of the density on a bond between two like atoms of a non-metal or metalloid to those atoms.", "Electrons between the atoms, as in an electride, count as an atom's unless the density has a maximum there."], "values": {"mean_charges_e": {"Ti": 1.55, "Nb": 1.49, "Pd": -0.57}, "charges_of_unlike_sites_e": {"Pd1": -0.66, "Pd2": -0.56, "Pd3": -0.65, "Pd4": -0.43}, "mean_basin_volumes_Å3": {"Ti": 9.5, "Nb": 13.0, "Pd": 16.9}}, "structure": {"cell": {"a": 13.976, "b": 3.961, "c": 6.392, "beta": 109.42}, "sites": [["Ti", "4i", 0.2828, 0, 0.3405], ["Nb", "2a", 0, 0, 0], ["Pd", "4i", 0.1054, 0, 0.453], ["Pd", "4i", 0.1787, 0, 0.9138], ["Pd", "4i", 0.3548, 0, 0.8033], ["Pd", "4i", 0.4601, 0, 0.2688]], "relaxed_in": "r²SCAN", "starting_structure": "a calculated one from the Alexandria database"}, "ground_state": {"method": "r²SCAN", "program": "our DFT code", "energy_above_hull_meV_per_atom": 60, "magnetic_order": "none"}, "run_times": {"this_property": ["Our DFT code, r²SCAN single point with Bader charges (11 atoms, 600 k-points): 23 s on 16 vCPUs (AMD EPYC)."]}}